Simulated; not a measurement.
{"formula": "NiCu3", "space_group": "Pmmn", "property": "plasma frequency and Fermi velocity", "method": {"name": "r²SCAN", "program": "The DFT code and BoltzTraP2 26.3.1", "known_error": "In our tests on 28 metals, its plasma frequencies missed the measured ones by 13% in the median and were mostly too high, most of all in the magnets Fe and FeSn, at 1.7 and 2.6 times the measured."}, "notes": ["BoltzTraP2 interpolated the bands from 952 irreducible k-points. The sums over the Fermi surface are at 300 K, without spin–orbit coupling. The plasma frequency is Drude's, unscreened. All electrons are taken to have one mean free path λ, which isn't calculated. Correlations that make electrons heavier are left out."], "values": {"plasma_frequency_eV": 5.66, "rms_fermi_velocity_1e5_m_per_s": 5.79, "resistivity_times_mean_free_path_1e-16_ohm_m2": 9.28, "lowest_plasma_frequency_eV": 5.4, "highest_plasma_frequency_eV": 5.9, "resistivity_times_mean_free_path_along_best_axis_1e-16_ohm_m2": 8.66, "resistivity_times_mean_free_path_along_worst_axis_1e-16_ohm_m2": 10.3}, "structure": {"origin_choice": 2, "cell": {"a": 4.112, "b": 5.038, "c": 4.305}, "sites": [["Ni", "2a", 0.25, 0.25, 0.1692], ["Cu", "2b", 0.25, 0.75, 0.1672], ["Cu", "4e", 0.25, 0.5006, 0.6697]], "relaxed_in": "r²SCAN", "starting_structure": "a calculated one from the Alexandria database"}, "ground_state": {"method": "r²SCAN", "program": "dft", "energy_above_hull_meV_per_atom": 40, "magnetic_order": "none"}, "notes_on_the_results": {"notes": ["The plasma frequency is 5.90 eV along b, 5.67 along c and 5.40 along a, with a root mean square of 5.66. On their own k-mesh, these sums have 0.41 states per eV and atom at the Fermi level.", "The resistivity times λ is 8.66 × 10⁻¹⁶ Ω m² along b, 9.05 along c and 10.3 along a, with a harmonic mean of 9.28.", "The remaining notes are on the crystal's structure and ground state.", "Another structure of this formula, one built by analogy with a form of PdCu₃, in space group P4/mmm, lies 15 meV per atom below the crystal."]}, "run_times": {"this_property": ["r²SCAN single point with band energies (8 atoms, 490 k-points, bands at 160 k-points): 20 s on 4 vCPUs (AMD EPYC).", "r²SCAN single point with band energies, 5 runs (8 atoms, 490 k-points): from 10 s (bands at 360 k-points) to 11 s (bands at 476 k-points) on 16 vCPUs (AMD EPYC), summing to 53 s.", "BoltzTraP2, band interpolation and Boltzmann transport, 3 runs (8 atoms, 8 bands): from 12 s (160 irreducible k-points) to 23 s (952 irreducible k-points) on 4 vCPUs (AMD EPYC), summing to 48 s.", "Together these used 19 vCPU-minutes."]}}